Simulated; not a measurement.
{"formula": "BiZnInS4", "space_group": "Imma", "property": "infrared spectrum", "method": {"name": "r²SCAN, from the harmonic vibrations at Γ and the Born charges", "program": "dft", "known_error": "In our tests of r²SCAN on 200 measured infrared and Raman lines of 41 crystals, half of the frequencies were within 1.6% and nine in ten within 7%, soft ones worst, but no intensity was compared with a measurement."}, "notes": ["By symmetry, the optical modes are 5Ag + 2B1g + 4B2g + 4B3g, seen in Raman spectra alone; 8B1u + 6B2u + 6B3u, seen in infrared spectra alone; and 4Au, seen in neither.", "Only a few kinds of bond are examined in naming a mode's motion, so it may also stretch others.", "The lines are at their harmonic, transverse frequencies. Stability away from Γ wasn't calculated. Intensities are areas, averaged over directions and for a mole of the formula as it's written. A relative one has the largest as 100, and is null where symmetry forbids the line. Brackets give the direction of the field that is absorbed. Only the main shares of the kinetic energy are given.", "The values leave out spin–orbit coupling."], "caution": "Some of these results are doubtful; see the notes after them.", "structure": {"cell": {"a": 7.667, "b": 7.771, "c": 10.941}, "sites": [["Bi", "4c", 0.25, 0.25, 0.25], ["Zn", "4e", 0, 0.25, 0.6277], ["In", "4a", 0, 0, 0], ["S", "8h", 0, 0.0084, 0.7586], ["S", "8i", 0.2382, 0.25, 0.9949]], "relaxed_in": "r²SCAN", "starting_structure": "a calculated one from the Alexandria database"}, "values": {"infrared_active_lines": 20, "strongest_line_cm-1": 162, "its_intensity_km_per_mol": 899, "total_intensity_km_per_mol": 3685, "highest_polar_longitudinal_frequency_cm-1": 329, "lines": [{"frequency_cm-1": 31, "symmetry": "Au", "relative_intensity": null, "raman_active": false, "kinetic_energy": "Bi 75%, In 18%"}, {"frequency_cm-1": 33, "symmetry": "B3u (∥ a)", "relative_intensity": 0, "raman_active": false, "kinetic_energy": "Bi 70%, In 22%"}, {"frequency_cm-1": 40, "symmetry": "B2u (∥ b)", "relative_intensity": 0, "raman_active": false, "kinetic_energy": "In 64%, Bi 23%"}, {"frequency_cm-1": 64, "symmetry": "B3u (∥ a)", "relative_intensity": 0, "raman_active": false, "kinetic_energy": "Bi 50%, Zn 36%"}, {"frequency_cm-1": 69, "symmetry": "Au", "relative_intensity": null, "raman_active": false, "kinetic_energy": "In 75%, Bi 20%"}, {"frequency_cm-1": 69, "symmetry": "B1u (∥ c)", "relative_intensity": 0, "raman_active": false, "kinetic_energy": "In 47%, Bi 44%"}, {"frequency_cm-1": 74, "symmetry": "B1u (∥ c)", "relative_intensity": 0, "raman_active": false, "kinetic_energy": "Bi 46%, Zn 27%, In 17%"}, {"frequency_cm-1": 82, "symmetry": "B2u (∥ b)", "relative_intensity": 0, "raman_active": false, "kinetic_energy": "In 57%, Zn 29%"}, {"frequency_cm-1": 110, "symmetry": "B2g", "relative_intensity": null, "raman_active": true, "kinetic_energy": "Zn 90%"}, {"frequency_cm-1": 119, "symmetry": "Ag", "relative_intensity": null, "raman_active": true, "kinetic_energy": "Zn 87%"}, {"frequency_cm-1": 124, "symmetry": "B3g", "relative_intensity": null, "raman_active": true, "kinetic_energy": "Zn 83%, S 17%"}, {"frequency_cm-1": 149, "symmetry": "B3u (∥ a)", "relative_intensity": 0, "raman_active": false, "kinetic_energy": "Zn 41%, In 35%"}, {"frequency_cm-1": 152, "symmetry": "B1u (∥ c)", "relative_intensity": 0, "raman_active": false, "kinetic_energy": "In 38%, Bi 33%, Zn 23%"}, {"frequency_cm-1": 162, "symmetry": "B3u (∥ a)", "relative_intensity": 100, "raman_active": false, "kinetic_energy": "S 75%, Bi 19%"}, {"frequency_cm-1": 166, "symmetry": "B1u (∥ c)", "relative_intensity": 19, "raman_active": false, "kinetic_energy": "In 55%, Zn 30%"}, {"frequency_cm-1": 168, "symmetry": "B1g", "relative_intensity": null, "raman_active": true, "kinetic_energy": "S 100%"}, {"frequency_cm-1": 169, "symmetry": "B2u (∥ b)", "relative_intensity": 0, "raman_active": false, "kinetic_energy": "Zn 48%, In 23%, Bi 23%"}, {"frequency_cm-1": 173, "symmetry": "Au", "relative_intensity": null, "raman_active": false, "kinetic_energy": "S 94%"}, {"frequency_cm-1": 175, "symmetry": "B3g", "relative_intensity": null, "raman_active": true, "kinetic_energy": "S 92%"}, {"frequency_cm-1": 184, "symmetry": "B1u (∥ c)", "relative_intensity": 80, "raman_active": false, "kinetic_energy": "S 73%, Bi 20%"}, {"frequency_cm-1": 184, "symmetry": "B2g", "relative_intensity": null, "raman_active": true, "kinetic_energy": "S 93%"}, {"frequency_cm-1": 184, "symmetry": "Ag", "relative_intensity": null, "raman_active": true, "kinetic_energy": "S 94%"}, {"frequency_cm-1": 190, "symmetry": "B3u (∥ a)", "relative_intensity": 2, "raman_active": false, "kinetic_energy": "S 89%"}, {"frequency_cm-1": 195, "symmetry": "B2u (∥ b)", "relative_intensity": 92, "raman_active": false, "kinetic_energy": "S 72%, In 20%"}, {"frequency_cm-1": 214, "symmetry": "B2u (∥ b)", "relative_intensity": 0, "raman_active": false, "kinetic_energy": "S 86%"}, {"frequency_cm-1": 216, "symmetry": "B1g", "relative_intensity": null, "raman_active": true, "kinetic_energy": "S 100%"}, {"frequency_cm-1": 230, "symmetry": "B2g", "relative_intensity": null, "raman_active": true, "kinetic_energy": "S 98%"}, {"frequency_cm-1": 237, "symmetry": "Au", "relative_intensity": null, "raman_active": false, "kinetic_energy": "S 94%"}, {"frequency_cm-1": 240, "symmetry": "B1u (∥ c)", "relative_intensity": 0, "raman_active": false, "kinetic_energy": "S 92%"}, {"frequency_cm-1": 246, "symmetry": "B3u (∥ a)", "relative_intensity": 30, "raman_active": false, "kinetic_energy": "S 80%", "motion": "stretches Zn–S"}, {"frequency_cm-1": 249, "symmetry": "Ag", "relative_intensity": null, "raman_active": true, "kinetic_energy": "S 97%"}, {"frequency_cm-1": 252, "symmetry": "B3g", "relative_intensity": null, "raman_active": true, "kinetic_energy": "S 98%"}, {"frequency_cm-1": 266, "symmetry": "B1u (∥ c)", "relative_intensity": 38, "raman_active": false, "kinetic_energy": "S 86%", "motion": "stretches Zn–S"}, {"frequency_cm-1": 277, "symmetry": "B2u (∥ b)", "relative_intensity": 47, "raman_active": false, "kinetic_energy": "S 86%", "motion": "stretches Zn–S"}, {"frequency_cm-1": 279, "symmetry": "B2g", "relative_intensity": null, "raman_active": true, "kinetic_energy": "S 98%"}, {"frequency_cm-1": 285, "symmetry": "Ag", "relative_intensity": null, "raman_active": true, "kinetic_energy": "S 97%", "motion": "stretches Zn–S"}, {"frequency_cm-1": 297, "symmetry": "B3g", "relative_intensity": null, "raman_active": true, "kinetic_energy": "S 94%", "motion": "stretches Zn–S"}, {"frequency_cm-1": 305, "symmetry": "B1u (∥ c)", "relative_intensity": 0, "raman_active": false, "kinetic_energy": "S 94%", "motion": "stretches Zn–S"}, {"frequency_cm-1": 338, "symmetry": "Ag", "relative_intensity": null, "raman_active": true, "kinetic_energy": "S 99%", "motion": "stretches Zn–S"}]}, "ground_state": {"method": "r²SCAN", "program": "dft", "energy_above_hull_meV_per_atom": 71, "magnetic_order": "none"}, "notes_on_the_results": {"notes": ["The second strongest line, at 195 cm⁻¹, is 92% as strong as the strongest, so a small error could make them change places.", "The Born charges, as means over directions and each element's atoms, are 4.45 for Bi, 2.63 for Zn, 3.61 for In and −2.67 for S. A line's dipole needn't follow from the mean Born charges, since their principal values run from 2.79 to 4.82 for In and from −3.44 to −2.00 for S.", "The remaining notes are on the crystal's structure and ground state.", "Spin–orbit coupling narrows the gap in r²SCAN little, if at all. In our tests on such compounds of Pb, Bi or Po, that gap was typically 20 to 30% narrower than HSE06's, which may itself be too wide."]}, "run_times": {"this_property": ["r²SCAN DFPT Γ-point phonons, permittivity and Born charges with their ground state (14 atoms, 48 k-points, 5×5×5 k-mesh for the density and further k-points of its own for the field's response): 96 s on 16 vCPUs (Intel Xeon)."]}}